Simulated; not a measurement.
{"formula": "ScPd2Zn3", "space_group": "P6/mmm", "property": "plasma frequency and Fermi velocity", "method": {"name": "r²SCAN", "program": "The DFT code and BoltzTraP2 26.3.1", "known_error": "In our tests on 28 metals, its plasma frequencies missed the measured ones by 13% in the median and were mostly too high, most of all in the magnets Fe and FeSn, at 1.7 and 2.6 times the measured."}, "notes": ["BoltzTraP2 interpolated the bands from 407 irreducible k-points. The sums over the Fermi surface are at 300 K, without spin–orbit coupling. The plasma frequency is Drude's, unscreened. All electrons are taken to have one mean free path λ, which isn't calculated. Correlations that make electrons heavier are left out."], "structure": {"cell": {"a": 5.071, "c": 4.31}, "sites": [["Sc", "1a", 0, 0, 0], ["Pd", "2c", "1/3", "2/3", 0], ["Zn", "3g", 0.5, 0, 0.5]], "relaxed_in": "r²SCAN", "starting_structure": "a calculated one from the Alexandria database"}, "values": {"plasma_frequency_eV": 6.07, "rms_fermi_velocity_1e5_m_per_s": 6.58, "resistivity_times_mean_free_path_1e-16_ohm_m2": 9.65, "lowest_plasma_frequency_eV": 5.45, "highest_plasma_frequency_eV": 7.15, "resistivity_times_mean_free_path_along_best_axis_1e-16_ohm_m2": 7.68, "resistivity_times_mean_free_path_along_worst_axis_1e-16_ohm_m2": 11.1}, "ground_state": {"method": "r²SCAN", "program": "dft", "energy_above_hull_meV_per_atom": 5, "magnetic_order": "none"}, "notes_on_the_results": {"notes": ["The plasma frequency is 5.45 eV in the ab plane and 7.15 along c, with a root mean square of 6.07. On their own k-mesh, these sums have 0.52 states per eV and atom at the Fermi level.", "The resistivity times λ is 11.1 × 10⁻¹⁶ Ω m² in the ab plane and 7.68 along c, with a harmonic mean of 9.65."]}, "run_times": {"this_property": ["r²SCAN single point with band energies, 4 runs (6 atoms, 576 k-points): from 9 s (bands at 72 k-points) to 18 s (bands at 320 k-points) on 4 vCPUs (AMD EPYC), summing to 51 s.", "r²SCAN single point with band energies (6 atoms, 576 k-points, bands at 407 k-points): 6 s on 16 vCPUs (AMD EPYC).", "BoltzTraP2, band interpolation and Boltzmann transport, 3 runs (6 atoms, 5 bands): from 8 s (72 irreducible k-points) to 9 s (407 irreducible k-points) on 4 vCPUs (Intel Xeon), summing to 26 s.", "Together these used 6.7 vCPU-minutes."]}}